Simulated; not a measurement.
{"formula": "Y3Fe5O12", "space_group": "Ia-3d", "property": "the elastic constants, and the bulk, shear and Young's moduli", "method": {"name": "small strains, starting from the crystal as relaxed in r²SCAN", "program": "our DFT code", "run_in": "r²SCAN", "as_run": ["Our DFT code strained the relaxed crystal, in r²SCAN."], "in_general": "The cell is strained slightly along each independent direction, its atoms are relaxed, and the elastic constants are read from the stresses, in the ground state's own method and magnetic order. The moduli are Hill's means for a dense polycrystal at 0 K. They say how a perfect crystal gives at first, and nothing of when it yields or breaks. Our DFT code, VASP or ABINIT gives the forces and stresses, and our own scripts fit the constants to them. Outside our DFT code they also relax the atoms, and they correct VASP's stress for its cutoff."}, "notes": ["Our DFT code strained the relaxed crystal, in r²SCAN."], "structure": {"cell": {"a": 12.353}, "sites": [["Y", "24c", 0.125, 0, 0.25], ["Fe", "16a", 0, 0, 0], ["Fe", "24d", 0.375, 0, 0.25], ["O", "96h", 0.0273, 0.0566, 0.6505]], "relaxed_in": "r²SCAN", "starting_structure": "a measured one from the Crystallography Open Database"}, "values": {"bulk_modulus_in_GPa": 165, "shear_modulus_in_GPa": 75, "Young's_modulus_in_GPa": 196}, "notes_on_the_results": {"notes": ["Elastic constants in GPa (atoms relaxed under strains of about 1%): C₁₁ = 267, C₁₂ = 114, C₄₄ = 74.5.", "A polycrystal, by Hill's mean: bulk modulus 165 GPa, shear modulus 75.3 GPa, Young's modulus 196 GPa, Poisson's ratio 0.30."]}, "run_times": {"this_calculation": ["Our DFT code, r²SCAN relaxation in a fixed cell for the elastic constants, 3 runs (80 atoms, 3×3×3 k-mesh, spin-polarised): from 96 s (1 step) to 8.6 min (7 steps) on 16 vCPUs, summing to 18 min."]}}